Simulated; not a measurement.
{"formula": "WMoSe4", "space_group": "P-6m2", "property": "Seebeck coefficient against doping and temperature", "of": {"carriers": "electrons"}, "method": {"name": "Boltzmann equation at a constant relaxation time, on HSE06's bands with spin–orbit coupling, as our own script fitted them to its levels and r²SCAN's", "program": "The DFT code and BoltzTraP2 26.3.1", "known_error": "In our tests on 16 doped crystals with gaps under 1 eV in r²SCAN, it missed 66 measured coefficients by 20 μV/K in the median, and nine in ten by under 70. Our checks add no k-points between the lines that a note describes, so a value can occasionally be off by several times what they show, above all where many bands cross near an edge, as in a supercell."}, "notes": ["Each mass is that of one parabolic band with as many electrons and the same conductivity or Seebeck coefficient.", "The values without an axis are for grains of all orientations side by side.", "While one sign of carrier conducts, the coefficient depends on how the relaxation time changes with energy, and not on its length. The second set of values has scattering in proportion to the density of states, which in doped crystals missed measurements by more, nearly always falling short, and sometimes had the wrong sign.", "The highest power factor is sought among the dopings of 10¹⁷ to 10²¹ per cm³ that give the coefficient the carriers' own sign, and leave the Fermi level within 0.5 eV of the gap.", "Doping only moves the Fermi level in the static crystal's bands, which is crude at 10²¹ per cm³. Phonon drag and polarons are left out, and whether the crystal can be so doped or so heated isn't calculated."], "caution": "The crystal's structure or ground state is in some doubt; see the notes after the results.", "values": {"net_doping_per_cm3": [1e+18, 1e+19, 1e+20, 1e+21], "seebeck_coefficient_microvolt_per_K": {"300 K": [-563, -368, -191, -68], "600 K": [-677, -480, -287, -121], "900 K": [-729, -536, -339, -156]}, "seebeck_coefficient_with_scattering_by_density_of_states_microvolt_per_K": {"300 K": [-466, -272, -110, -37], "600 K": [-589, -392, -206, -73], "900 K": [-646, -460, -267, -103]}, "seebeck_coefficient_by_axis_microvolt_per_K": {"a": {"300 K": [-568, -372, -194, -69], "600 K": [-680, -482, -289, -123], "900 K": [-730, -538, -341, -158]}, "c": {"300 K": [-552, -358, -186, null], "600 K": [-671, -473, -282, -116], "900 K": [-727, -530, -334, -151]}}, "conductivity_over_relaxation_time_1e18_per_ohm_m_s": {"300 K": [0.053, 0.52, 5.1, 41], "600 K": [0.046, 0.46, 4.5, 39], "900 K": [0.041, 0.4, 4.0, 36]}, "conductivity_over_relaxation_time_by_axis_1e18_per_ohm_m_s": {"a": {"300 K": [0.056, 0.56, 5.5, 45], "600 K": [0.05, 0.5, 4.9, 43], "900 K": [0.044, 0.44, 4.4, 40]}, "c": {"300 K": [0.047, 0.46, 4.3, 34], "600 K": [0.038, 0.38, 3.7, 31], "900 K": [0.033, 0.33, 3.2, 28]}}, "undoped_seebeck_coefficient_microvolt_per_K": {"600 K": -101, "900 K": -90}, "undoped_seebeck_coefficient_with_scattering_by_density_of_states_microvolt_per_K": {"600 K": 451, "900 K": 354}, "undoped_seebeck_coefficient_by_axis_microvolt_per_K": {"a": {"600 K": 67, "900 K": 28}, "c": {"600 K": -897, "900 K": -672}}, "undoped_conductivity_over_relaxation_time_1e18_per_ohm_m_s": {"600 K": 3.2e-05, "900 K": 0.004}, "undoped_conductivity_over_relaxation_time_by_axis_1e18_per_ohm_m_s": {"a": {"600 K": 4e-05, "900 K": 0.005}, "c": {"600 K": 1.7e-05, "900 K": 0.002}}, "undoped_carriers_of_each_sign_per_cm3": {"600 K": 370000000000000.0, "900 K": 5.2e+16}, "fermi_level_above_the_conduction_band_bottom_eV": {"300 K": [-0.09, -0.03, 0.04, 0.17], "600 K": [-0.26, -0.14, -0.02, 0.16], "900 K": [-0.46, -0.28, -0.09, 0.12]}, "conductivity_mass_in_electron_masses": {"300 K": [0.54, 0.54, 0.56, 0.68], "600 K": [0.62, 0.62, 0.63, 0.72], "900 K": [0.7, 0.7, 0.71, 0.79]}, "seebeck_mass_in_electron_masses": {"300 K": [1.7, 1.7, 1.9, 2.3], "600 K": [2.1, 2.1, 2.1, 2.3], "900 K": [2.1, 2.1, 2.2, 2.2]}, "highest_power_factor_over_relaxation_time_1e10_W_per_m_K2_s": {"300 K": 22, "600 K": 59, "900 K": 88}, "doping_at_that_power_factor_per_cm3": {"300 K": 3e+20, "600 K": 7e+20, "900 K": 9e+20}, "seebeck_coefficient_at_that_power_factor_microvolt_per_K": {"300 K": -119, "600 K": -143, "900 K": -165}, "gap_of_these_bands_eV": 1.3}, "structure": {"cell": {"a": 3.302, "c": 13.122}, "sites": [["W", "1a", 0, 0, 0], ["Mo", "1d", "1/3", "2/3", 0.5], ["Se", "2g", 0, 0, 0.3736], ["Se", "2h", "1/3", "2/3", 0.1269]], "relaxed_in": "r²SCAN+rVV10", "starting_structure": "a calculated one from the Alexandria database"}, "ground_state": {"method": "r²SCAN+rVV10", "program": "dft", "energy_above_hull_meV_per_atom": 1, "magnetic_order": "none"}, "notes_on_the_results": {"notes": ["The bands are r²SCAN's, corrected by a fit to HSE06's own levels at 40 k-points. Near the edges the fit misses a point that is left out of it by about 5 meV, on average.", "The bands have a gap of 1.30 eV, against a gap of 0.98 eV in r²SCAN with spin–orbit coupling.", "The sums count the calculated bands' states within 1.2 eV of the band edges, with BoltzTraP2's limit on the Fermi function's argument (fd._FD_XMAX) set to 60. For the second set, our script finds the mean squared velocity at each energy in bins of 0.005 meV, on up to eight randomly shifted k-meshes.", "BoltzTraP2 interpolated the bands from 294 k-points that symmetry leaves distinct, and misses further points near the edges by about 1 meV. The crystal's lattice planes lie up to 13.1 Å apart, so each k-point near a band edge was put on a line of 12 across the zone, at right angles to those planes. As a check, the sums were repeated with lines of half as many, and with a Fourier series that is smoother from one line to the next, each time with other random shifts. That changes the given tables of Seebeck coefficients and conductivities by 5% or less, with a coefficient's size taken as at least 86 μV/K and at most 500. Any that it changes by over 5%, or doesn't give, is null, as is an axis's coefficient wherever its conductivity is. So is any mass or power factor that rests on one, or itself changes by over 10%, or whose best doping isn't settled.", "At 900 K and light doping, the undoped crystal's own electrons and holes shrink the second set's values. Those values then hang on the gap.", "The undoped values hang on the gap, and the coefficient above all on the assumption that electrons and holes have the same relaxation time. At 600 and 900 K the two sets disagree even in its sign, so the bands alone don't settle it. At 600 and 900 K they hold only for a perfect crystal, since a real one's defects can outnumber so few carriers. At 300 K so few carriers cross the gap that they aren't given.", "The remaining notes are on the crystal's structure and ground state.", "At its size, the gap in r²SCAN+rVV10 is typically 20 to 40% too narrow, by our tests, and can be under half the real one."]}, "run_times": {"this_property": ["r²SCAN single point, 2 runs (6 atoms): 7 s (98 k-points) and 10 s (363 k-points) on 4 vCPUs (AMD EPYC).", "r²SCAN single point with band energies, 2 runs (6 atoms, 98 k-points): 7 s (bands at 70 k-points) and 16 s (bands at 18 k-points) on 4 vCPUs.", "r²SCAN+SOC single point with band energies, 3 runs (6 atoms, 98 k-points): from 19 s (bands at 10 k-points) to 28 s (bands at 32 k-points) on 4 vCPUs (AMD EPYC), summing to 72 s.", "r²SCAN+SOC single point with band energies, 3 runs (6 atoms, 98 k-points): from 20 s (bands at 102 k-points) to 21 s (bands at 87 k-points) on 16 vCPUs, summing to 61 s.", "Gaussian-process model of a hybrid's correction to the bands, 3 runs: 1 to 2 s each on 4 vCPUs (AMD EPYC), summing to 5 s.", "HSE06+SOC single point with band energies, 2 runs (6 atoms, 50 k-points, light settings): 91 s (bands at 12 k-points) and 93 s (bands at 18 k-points) on 16 vCPUs (AMD EPYC).", "BoltzTraP2, band interpolation and Boltzmann transport, 3 runs (6 atoms, 14 bands): from 25 s to 28 s (both of those: 294 irreducible k-points) on 4 vCPUs (AMD EPYC), summing to 80 s.", "Together these used 78 vCPU-minutes."]}}